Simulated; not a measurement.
{"formula": "CaYCuSeS2", "space_group": "Cmcm", "property": "band gap", "method": {"name": "HSE06, without phonons or spin–orbit coupling, but for the values that name the coupling", "program": "dft", "known_error": "In our tests on 80 compounds of Cu or Ag, HSE06 missed the measured gap by 0.35 eV on average, and was usually too narrow."}, "notes": ["Coordinates of k are in the reciprocal axes of the conventional cell."], "structure": {"cell": {"a": 3.881, "b": 12.866, "c": 10.539}, "sites": [["Ca", "4c", 0, 0.2316, 0.25], ["Y", "4a", 0, 0, 0], ["Cu", "4c", 0, 0.5242, 0.25], ["Se", "4c", 0, 0.9058, 0.25], ["S", "8f", 0, 0.3651, 0.5788]], "relaxed_in": "r²SCAN", "starting_structure": "a calculated one from the Open Quantum Materials Database"}, "values": {"band_gap_eV": 2.1, "gap_type": "indirect", "valence_top_at": "Γ", "conduction_bottom_at": "zone-boundary point k = (0, 1, 0)", "least_direct_gap_eV": 2.17, "least_direct_gap_at": "zone-boundary point k = (0, 1, 0)", "band_gap_with_spin_orbit_eV": 2.07}, "ground_state": {"method": "r²SCAN", "program": "dft", "energy_above_hull_meV_per_atom": 11, "band_gap_eV": 1.46, "magnetic_order": "none"}, "notes_on_the_results": {"notes": ["The gap with spin–orbit coupling is HSE06's, less the 0.03 eV that the coupling takes from the gap in r²SCAN on this structure."]}, "run_times": {"this_property": ["HSE06 single point with band energies (12 atoms, 81 k-points, bands at 4 k-points): 43 s on 16 vCPUs (AMD EPYC).", "r²SCAN+SOC single point with band energies (12 atoms, 48 k-points, with a search for the band edges over many further k-points): 15 s on 16 vCPUs (AMD EPYC).", "Together these used 15 vCPU-minutes.", "Of these, the runs added for a study of the band edges with spin–orbit coupling (methods run: r²SCAN+SOC) used 4.0 vCPU-minutes.", "A calculation may also rest on runs that weren't added for it."]}}